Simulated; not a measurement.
{"formula": "Ba8AuSb5", "space_group": "I-4", "property": "Bader charges", "method": {"name": "r²SCAN+rVV10, with Bader's analysis of the density", "program": "our DFT code", "known_error": "In our tests on over 100 crystals, our DFT code's and VASP's mean charges of an element differed by 0.01 e in the median, and by about 0.3 e at most, in perchlorates, where our DFT code's match a calculation with all the electrons."}, "notes": ["A Bader charge is not an oxidation state: in a salt it's usually smaller, and in an alloy it also counts how the atoms share the space.", "Our own script averages the atoms' charges, and gives any maximum of the density on a bond between two like atoms of a non-metal or metalloid to those atoms.", "The values leave out spin–orbit coupling.", "The remaining notes are on the crystal's structure and ground state.", "Without spin–orbit coupling, a narrow gap in r²SCAN+rVV10 of a compound of Sb, Te, Hg or Tl can be too wide as well as too narrow.", "With spin–orbit coupling a gap in r²SCAN+rVV10 is usually too narrow, so it needn't be nearer the real one than the gap without."], "structure": {"cell": {"a": 10.411, "c": 10.387}, "sites": [["Ba", "8g", 0.0737, 0.1814, 0.3108], ["Ba", "8g", 0.0754, 0.3285, 0.9495], ["Au", "2a", 0, 0, 0], ["Sb", "2c", 0, 0.5, 0.25], ["Sb", "8g", 0.1285, 0.2518, 0.6286]], "relaxed_in": "r²SCAN+rVV10", "starting_structure": "a calculated one from the Alexandria database"}, "values": {"mean_charges_e": {"Ba": 1.26, "Au": -0.98, "Sb": -1.83}, "mean_basin_volumes_Å3": {"Ba": 30.6, "Au": 45.9, "Sb": 54.5}}, "ground_state": {"method": "r²SCAN+rVV10", "program": "our DFT code", "energy_above_hull_meV_per_atom": 0, "magnetic_order": "none"}, "run_times": {"this_property": ["Our DFT code, r²SCAN+rVV10 single point with Bader charges (14 atoms, 4×4×4 k-mesh): 47 s on 4 vCPUs (AMD EPYC)."]}}